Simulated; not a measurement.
{"material": "amorphous Si₀.₈Al₀.₂O₀.₇₆N₀.₇₆ on GaN", "family": "amorphous insulators on GaN and silicon carbide", "design": {"channel": "GaN", "host": "Si", "guest": "Al", "share": 0.2, "nitrogen": 0.5}, "what": "one periodic stack of amorphous Si₀.₈Al₀.₂O₀.₇₆N₀.₇₆ and GaN(0001), with two interfaces", "formula": "Al11Ga120H18N165O46Si44", "method": "Quenched from the melt with the learned potential PET-MAD, and partly relaxed in r²SCAN with the channel's inner planes held. The barriers use this stack's line-up, HSE06 edges for the channel, and dielectric-dependent PBE0 edges for the vibrating glass. The channel is two mirrored halves, whose backs are capped with hydrogen and face each other across a gap.", "check_against_measurements": {"summary": "Barriers for holes were compared with 18 photoemission values from three groups, mostly of simple oxides on GaN. A change of insulator within one group's values was 0.63 eV off, against 1.03 eV for predicting no change, but among the metal oxides alone it was hardly better than predicting no change. Barriers for electrons failed the same check (1.6 eV off, no better than no change), and oxynitrides, the interface's own dipole and the other properties are unchecked.", "properties": {"barrier for holes": {"bar": "missed, with an error in a change of 0.63 eV, where 0.5 was allowed and predicting no change gives 1.03", "least_change_taken_as_resolved": "0.65 eV"}}, "failed": {"barrier for electrons": "an error in a change of 1.63 eV, against a bar of 0.50 and 1.60 for predicting no change"}}, "known_limit": "Against 12 measured cases on GaN and SiC, ten of this method's conduction edges were within about 0.8 eV, as often high as low. MgO's was about 3 eV too low, and that of an oxide of Al and Ti 1.5 eV too high. So a change in the barrier for electrons between insulators was no better than predicting none.", "caveats": ["By our own rule, a cell is partly crystallised if its cations' strongest Bragg peak is over half a perfect crystal's. Glassy ones have 0.15 to 0.4 of it, and some lie between.", "The hybrid's gaps of these glasses can miss those of real films by about 2 eV either way. Silica's is 9.9 eV against a measured 8.9 (Afanas'ev and Stesmans, 2000), and MgO's barriers on GaN are 2.3 eV for holes and 0.1 for electrons, against a measured 1.2 and 2.8 (Supardan and colleagues, 2019)."], "against_photoemission": "This very pair wasn't compared. In the check's SiO₂ on GaN, the barrier for holes is within 0.1 eV of the median of 2 series of measurements (whose values span 1.2 eV). In the check's Si₃N₄ on GaN, the barrier for holes is 0.53 eV above one group's measured value. Nitrogen moves the valence edge, and this design may miss by another amount.", "quench_ps": 13.8, "partly_crystallised": false, "strongest_bragg_peak_of_the_cations": 0.178, "barriers_ev": {"electrons": 2.25, "holes": 0.715}, "r2scan_gap_at_one_k_point_ev": 1.604, "largest_force_left_ev_angstrom": 0.086, "structure_from_learned_potential": {"lattice_angstrom": [[9.567, 5.524, 0.0], [-9.567, 5.524, 0.0], [0.0, 0.0, 47.819]], "sites_fractional": [["Ga", 0.0033, 0.5012, 0.5817], ["Ga", 0.1635, 0.8284, 0.5853], ["Ga", 0.9968, 0.9931, 0.5855], ["Ga", 0.1655, 0.3265, 0.5852], ["Ga", 0.3382, 0.6602, 0.5898], ["Ga", 0.323, 0.1545, 0.5896], ["Ga", 0.4973, 0.4911, 0.5884], ["Ga", 0.6667, 0.828, 0.5841], ["Ga", 0.4951, 0.9945, 0.5896], ["Ga", 0.6592, 0.324, 0.5859], ["Ga", 0.8326, 0.6619, 0.5886], ["Ga", 0.8373, 0.1681, 0.5845], ["N", 0.1741, 0.6648, 0.5732], ["N", 0.3316, 0.9959, 0.5734], ["N", 0.1628, 0.1575, 0.5725], ["N", 0.3359, 0.4963, 0.5732], ["N", 0.4993, 0.83, 0.5747], ["N", 0.4924, 0.3216, 0.5746], ["N", 0.6657, 0.6584, 0.5736], ["N", 0.8308, 0.9984, 0.5726], ["N", 0.663, 0.1596, 0.5738], ["N", 0.8278, 0.4939, 0.5735], ["N", 0.9954, 0.8256, 0.5721], ["N", 0.0033, 0.3344, 0.5711], ["Ga", 0.1695, 0.6676, 0.5322], ["Ga", 0.3338, 0.0006, 0.533], ["Ga", 0.1669, 0.1653, 0.5323], ["Ga", 0.3343, 0.5004, 0.5328], ["Ga", 0.499, 0.8331, 0.5332], ["Ga", 0.4978, 0.3313, 0.5331], ["Ga", 0.6665, 0.6645, 0.5327], ["Ga", 0.8334, 0.9999, 0.5319], ["Ga", 0.6652, 0.1648, 0.5327], ["Ga", 0.8315, 0.4998, 0.5321], ["Ga", 0.9993, 0.8323, 0.5321], ["Ga", 0.0011, 0.3332, 0.5311], ["N", 0.0, 0.5, 0.519], ["N", 0.1667, 0.8333, 0.519], ["N", 0.0, 0.0, 0.519], ["N", 0.1667, 0.3333, 0.519], ["N", 0.3333, 0.6667, 0.519], ["N", 0.3333, 0.1667, 0.519], ["N", 0.5, 0.5, 0.519], ["N", 0.6667, 0.8333, 0.519], ["N", 0.5, 0.0, 0.519], ["N", 0.6667, 0.3333, 0.519], ["N", 0.8333, 0.6667, 0.519], ["N", 0.8333, 0.1667, 0.519], ["Ga", 0.0, 0.5, 0.4781], ["Ga", 0.1667, 0.8333, 0.4781], ["Ga", 0.0, 0.0, 0.4781], ["Ga", 0.1667, 0.3333, 0.4781], ["Ga", 0.3333, 0.6667, 0.4781], ["Ga", 0.3333, 0.1667, 0.4781], ["Ga", 0.5, 0.5, 0.4781], ["Ga", 0.6667, 0.8333, 0.4781], ["Ga", 0.5, 0.0, 0.4781], ["Ga", 0.6667, 0.3333, 0.4781], ["Ga", 0.8333, 0.6667, 0.4781], ["Ga", 0.8333, 0.1667, 0.4781], ["N", 0.1667, 0.6667, 0.4647], ["N", 0.3333, 1.0, 0.4647], ["N", 0.1667, 0.1667, 0.4647], ["N", 0.3333, 0.5, 0.4647], ["N", 0.5, 0.8333, 0.4647], ["N", 0.5, 0.3333, 0.4647], ["N", 0.6667, 0.6667, 0.4647], ["N", 0.8333, 1.0, 0.4647], ["N", 0.6667, 0.1667, 0.4647], ["N", 0.8333, 0.5, 0.4647], ["N", 0.0, 0.8333, 0.4647], ["N", 1.0, 0.3333, 0.4647], ["Ga", 0.1667, 0.6667, 0.4238], ["Ga", 0.3333, 1.0, 0.4238], ["Ga", 0.1667, 0.1667, 0.4238], ["Ga", 0.3333, 0.5, 0.4238], ["Ga", 0.5, 0.8333, 0.4238], ["Ga", 0.5, 0.3333, 0.4238], ["Ga", 0.6667, 0.6667, 0.4238], ["Ga", 0.8333, 1.0, 0.4238], ["Ga", 0.6667, 0.1667, 0.4238], ["Ga", 0.8333, 0.5, 0.4238], ["Ga", 0.0, 0.8333, 0.4238], ["Ga", 1.0, 0.3333, 0.4238], ["N", 0.0, 0.5, 0.4104], ["N", 0.1667, 0.8333, 0.4104], ["N", 0.0, 0.0, 0.4104], ["N", 0.1667, 0.3333, 0.4104], ["N", 0.3333, 0.6667, 0.4104], ["N", 0.3333, 0.1667, 0.4104], ["N", 0.5, 0.5, 0.4104], ["N", 0.6667, 0.8333, 0.4104], ["N", 0.5, 0.0, 0.4104], ["N", 0.6667, 0.3333, 0.4104], ["N", 0.8333, 0.6667, 0.4104], ["N", 0.8333, 0.1667, 0.4104], ["Ga", 0.0, 0.5, 0.3695], ["Ga", 0.1667, 0.8333, 0.3695], ["Ga", 0.0, 0.0, 0.3695], ["Ga", 0.1667, 0.3333, 0.3695], ["Ga", 0.3333, 0.6667, 0.3695], ["Ga", 0.3333, 0.1667, 0.3695], ["Ga", 0.5, 0.5, 0.3695], ["Ga", 0.6667, 0.8333, 0.3695], ["Ga", 0.5, 0.0, 0.3695], ["Ga", 0.6667, 0.3333, 0.3695], ["Ga", 0.8333, 0.6667, 0.3695], ["Ga", 0.8333, 0.1667, 0.3695], ["N", 0.1667, 0.6667, 0.3561], ["N", 0.3333, 1.0, 0.3561], ["N", 0.1667, 0.1667, 0.3561], ["N", 0.3333, 0.5, 0.3561], ["N", 0.5, 0.8333, 0.3561], ["N", 0.5, 0.3333, 0.3561], ["N", 0.6667, 0.6667, 0.3561], ["N", 0.8333, 1.0, 0.3561], ["N", 0.6667, 0.1667, 0.3561], ["N", 0.8333, 0.5, 0.3561], ["N", 0.0, 0.8333, 0.3561], ["N", 1.0, 0.3333, 0.3561], ["H", 0.3333, 1.0, 0.3348], ["H", 0.1667, 0.1667, 0.3348], ["H", 0.3333, 0.5, 0.3348], ["H", 0.5, 0.8333, 0.3348], ["H", 0.6667, 0.6667, 0.3348], ["H", 0.6667, 0.1667, 0.3348], ["H", 0.8333, 0.5, 0.3348], ["H", 0.0, 0.8333, 0.3348], ["H", 1.0, 0.3333, 0.3348], ["Ga", 0.9988, 0.5069, 0.0023], ["Ga", 0.1671, 0.8332, 0.9995], ["Ga", 0.0112, 0.0076, 0.0017], ["Ga", 0.1776, 0.3443, 0.0001], ["Ga", 0.3305, 0.6684, 0.9981], ["Ga", 0.3379, 0.1741, 0.9996], ["Ga", 0.5097, 0.5058, 0.9976], ["Ga", 0.6811, 0.8474, 0.9994], ["Ga", 0.5084, 0.0084, 0.0053], ["Ga", 0.6692, 0.3365, 0.0007], ["Ga", 0.8411, 0.6788, 0.9989], ["Ga", 0.8499, 0.1829, 0.9965], ["N", 0.168, 0.6719, 0.0144], ["N", 0.3365, 0.0025, 0.0117], ["N", 0.1742, 0.1744, 0.0148], ["N", 0.3457, 0.5113, 0.0126], ["N", 0.5055, 0.8375, 0.011], ["N", 0.503, 0.3371, 0.0142], ["N", 0.6722, 0.6775, 0.0125], ["N", 0.8443, 0.0136, 0.0126], ["N", 0.6786, 0.1706, 0.0137], ["N", 0.8316, 0.5076, 0.0141], ["N", 0.0075, 0.8396, 0.0144], ["N", 0.0082, 0.3436, 0.0137], ["Ga", 0.1669, 0.6673, 0.0546], ["Ga", 0.3319, 0.0004, 0.0544], ["Ga", 0.168, 0.1681, 0.0548], ["Ga", 0.3356, 0.5013, 0.0535], ["Ga", 0.5004, 0.8317, 0.054], ["Ga", 0.5001, 0.3343, 0.0542], ["Ga", 0.667, 0.6672, 0.0535], ["Ga", 0.835, 0.0026, 0.0538], ["Ga", 0.6704, 0.1688, 0.0548], ["Ga", 0.8327, 0.5014, 0.0545], ["Ga", 0.0003, 0.8334, 0.0546], ["Ga", 0.0011, 0.3339, 0.0542], ["N", 0.0, 0.5, 0.0677], ["N", 0.1667, 0.8333, 0.0677], ["N", 0.0, 0.0, 0.0677], ["N", 0.1667, 0.3333, 0.0677], ["N", 0.3333, 0.6667, 0.0677], ["N", 0.3333, 0.1667, 0.0677], ["N", 0.5, 0.5, 0.0677], ["N", 0.6667, 0.8333, 0.0677], ["N", 0.5, 0.0, 0.0677], ["N", 0.6667, 0.3333, 0.0677], ["N", 0.8333, 0.6667, 0.0677], ["N", 0.8333, 0.1667, 0.0677], ["Ga", 0.0, 0.5, 0.1086], ["Ga", 0.1667, 0.8333, 0.1086], ["Ga", 0.0, 0.0, 0.1086], ["Ga", 0.1667, 0.3333, 0.1086], ["Ga", 0.3333, 0.6667, 0.1086], ["Ga", 0.3333, 0.1667, 0.1086], ["Ga", 0.5, 0.5, 0.1086], ["Ga", 0.6667, 0.8333, 0.1086], ["Ga", 0.5, 0.0, 0.1086], ["Ga", 0.6667, 0.3333, 0.1086], ["Ga", 0.8333, 0.6667, 0.1086], ["Ga", 0.8333, 0.1667, 0.1086], ["N", 0.1667, 0.6667, 0.122], ["N", 0.3333, 1.0, 0.122], ["N", 0.1667, 0.1667, 0.122], ["N", 0.3333, 0.5, 0.122], ["N", 0.5, 0.8333, 0.122], ["N", 0.5, 0.3333, 0.122], ["N", 0.6667, 0.6667, 0.122], ["N", 0.8333, 1.0, 0.122], ["N", 0.6667, 0.1667, 0.122], ["N", 0.8333, 0.5, 0.122], ["N", 0.0, 0.8333, 0.122], ["N", 1.0, 0.3333, 0.122], ["Ga", 0.1667, 0.6667, 0.1629], ["Ga", 0.3333, 1.0, 0.1629], ["Ga", 0.1667, 0.1667, 0.1629], ["Ga", 0.3333, 0.5, 0.1629], ["Ga", 0.5, 0.8333, 0.1629], ["Ga", 0.5, 0.3333, 0.1629], ["Ga", 0.6667, 0.6667, 0.1629], ["Ga", 0.8333, 1.0, 0.1629], ["Ga", 0.6667, 0.1667, 0.1629], ["Ga", 0.8333, 0.5, 0.1629], ["Ga", 0.0, 0.8333, 0.1629], ["Ga", 1.0, 0.3333, 0.1629], ["N", 0.0, 0.5, 0.1763], ["N", 0.1667, 0.8333, 0.1763], ["N", 0.0, 0.0, 0.1763], ["N", 0.1667, 0.3333, 0.1763], ["N", 0.3333, 0.6667, 0.1763], ["N", 0.3333, 0.1667, 0.1763], ["N", 0.5, 0.5, 0.1763], ["N", 0.6667, 0.8333, 0.1763], ["N", 0.5, 0.0, 0.1763], ["N", 0.6667, 0.3333, 0.1763], ["N", 0.8333, 0.6667, 0.1763], ["N", 0.8333, 0.1667, 0.1763], ["Ga", 0.0, 0.5, 0.2172], ["Ga", 0.1667, 0.8333, 0.2172], ["Ga", 0.0, 0.0, 0.2172], ["Ga", 0.1667, 0.3333, 0.2172], ["Ga", 0.3333, 0.6667, 0.2172], ["Ga", 0.3333, 0.1667, 0.2172], ["Ga", 0.5, 0.5, 0.2172], ["Ga", 0.6667, 0.8333, 0.2172], ["Ga", 0.5, 0.0, 0.2172], ["Ga", 0.6667, 0.3333, 0.2172], ["Ga", 0.8333, 0.6667, 0.2172], ["Ga", 0.8333, 0.1667, 0.2172], ["N", 0.1667, 0.6667, 0.2306], ["N", 0.3333, 1.0, 0.2306], ["N", 0.1667, 0.1667, 0.2306], ["N", 0.3333, 0.5, 0.2306], ["N", 0.5, 0.8333, 0.2306], ["N", 0.5, 0.3333, 0.2306], ["N", 0.6667, 0.6667, 0.2306], ["N", 0.8333, 1.0, 0.2306], ["N", 0.6667, 0.1667, 0.2306], ["N", 0.8333, 0.5, 0.2306], ["N", 0.0, 0.8333, 0.2306], ["N", 1.0, 0.3333, 0.2306], ["H", 0.3333, 1.0, 0.252], ["H", 0.1667, 0.1667, 0.252], ["H", 0.3333, 0.5, 0.252], ["H", 0.5, 0.8333, 0.252], ["H", 0.6667, 0.6667, 0.252], ["H", 0.6667, 0.1667, 0.252], ["H", 0.8333, 0.5, 0.252], ["H", 0.0, 0.8333, 0.252], ["H", 1.0, 0.3333, 0.252], ["N", 0.8967, 0.3149, 0.7685], ["Si", 0.2032, 0.7799, 0.695], ["O", 0.0148, 0.6443, 0.8885], ["Al", 0.7119, 0.1317, 0.9012], ["N", 0.6749, 0.7878, 0.7241], ["N", 0.6657, 0.7153, 0.9175], ["Si", 0.6538, 0.8573, 0.9297], ["Si", 0.5224, 0.7265, 0.6455], ["O", 0.965, 0.0162, 0.8686], ["N", 0.2409, 0.3951, 0.7212], ["O", 0.6246, 0.4869, 0.8807], ["N", 0.5293, 0.0049, 0.8883], ["N", 0.9596, 0.1876, 0.828], ["Si", 0.6724, 0.4083, 0.9033], ["N", 0.5968, 0.3857, 0.675], ["N", 0.4534, 0.9842, 0.628], ["N", 0.152, 0.8172, 0.6246], ["O", 0.6116, 0.6431, 0.8111], ["O", 0.695, 0.3169, 0.6269], ["Si", 0.6632, 0.2918, 0.663], ["Si", 0.3987, 0.6698, 0.8632], ["O", 0.2671, 0.5266, 0.8523], ["O", 0.4234, 0.5128, 0.7708], ["N", 0.0591, 0.9019, 0.91], ["Si", 0.9747, 0.0064, 0.6873], ["O", 0.2858, 0.1765, 0.7093], ["O", 0.1273, 0.6531, 0.8298], ["O", 0.4261, 0.0875, 0.7328], ["N", 0.0402, 0.0183, 0.9615], ["N", 0.3681, 0.6376, 0.629], ["Si", 0.6584, 0.6496, 0.8839], ["O", 0.5024, 0.4549, 0.721], ["Si", 0.3097, 0.1298, 0.7399], ["Al", 0.645, 0.4376, 0.7119], ["N", 0.6507, 0.2944, 0.9625], ["N", 0.2789, 0.1122, 0.6299], ["Si", 0.565, 0.5305, 0.7867], ["O", 0.7333, 0.9059, 0.9601], ["O", 0.5973, 0.1317, 0.6728], ["N", 0.344, 0.1935, 0.9593], ["O", 0.7889, 0.0783, 0.7856], ["O", 0.2561, 0.8241, 0.9118], ["N", 0.0505, 0.6585, 0.6731], ["Si", 0.9453, 0.031, 0.8352], ["N", 0.5639, 0.4931, 0.9599], ["N", 0.5734, 0.1389, 0.7801], ["Si", 0.1289, 0.8148, 0.8904], ["Si", 0.7562, 0.209, 0.7887], ["Al", 0.9008, 0.0654, 0.9434], ["O", 0.7905, 0.7216, 0.861], ["Al", 0.8265, 0.3539, 0.9472], ["N", 0.5466, 0.858, 0.7808], ["Si", 0.2532, 0.8081, 0.8349], ["O", 0.6295, 0.0347, 0.7319], ["N", 0.4914, 0.158, 0.8441], ["Si", 0.9934, 0.4889, 0.6823], ["O", 0.3212, 0.8962, 0.8051], ["Al", 0.3018, 0.0855, 0.8506], ["O", 0.2326, 0.1419, 0.8765], ["Si", 0.0858, 0.0618, 0.8929], ["Si", 0.2347, 0.2757, 0.695], ["O", 0.9152, 0.7873, 0.7529], ["O", 0.9797, 0.5176, 0.6226], ["Si", 0.0105, 0.6842, 0.6395], ["N", 0.333, 0.3663, 0.6658], ["N", 0.8862, 0.2199, 0.9548], ["Si", 0.6898, 0.7363, 0.8377], ["Si", 0.8341, 0.827, 0.6375], ["N", 0.5666, 0.6353, 0.6691], ["Si", 0.6841, 0.9433, 0.8051], ["Si", 0.0161, 0.8594, 0.9465], ["O", 0.1339, 0.4629, 0.675], ["O", 0.9681, 0.5109, 0.9638], ["O", 0.5236, 0.2961, 0.9165], ["N", 0.0785, 0.1681, 0.919], ["Al", 0.0768, 0.3356, 0.9354], ["N", 0.175, 0.3158, 0.6231], ["Si", 0.4834, 0.9585, 0.7961], ["Si", 0.4944, 0.9679, 0.6626], ["O", 0.1199, 0.4458, 0.806], ["N", 0.7015, 0.3164, 0.7301], ["O", 0.3688, 0.2727, 0.7576], ["Si", 0.2912, 0.9605, 0.6392], ["Si", 0.6611, 0.7899, 0.6881], ["O", 0.768, 0.5413, 0.9236], ["Si", 0.5156, 0.3165, 0.9505], ["N", 0.7927, 0.3442, 0.9046], ["O", 0.3023, 0.1447, 0.8118], ["Si", 0.2124, 0.213, 0.643], ["N", 0.8297, 0.8744, 0.6719], ["Si", 0.5693, 0.0693, 0.8545], ["O", 0.7861, 0.2873, 0.8187], ["Si", 0.585, 0.1467, 0.7416], ["Si", 0.8705, 0.3671, 0.7383], ["Si", 0.1896, 0.5154, 0.7115], ["O", 0.5129, 0.8672, 0.9336], ["O", 0.2799, 0.663, 0.9623], ["N", 0.5581, 0.6869, 0.8619], ["N", 0.3208, 0.915, 0.6731], ["Si", 0.7083, 0.6226, 0.9429], ["O", 0.3831, 0.7027, 0.8953], ["Si", 0.0524, 0.9054, 0.7367], ["Al", 0.6038, 0.8774, 0.7445], ["N", 0.9881, 0.4161, 0.8592], ["Al", 0.0296, 0.2798, 0.7928], ["O", 0.1259, 0.2099, 0.7804], ["N", 0.1889, 0.3295, 0.9619], ["O", 0.7801, 0.6107, 0.7127], ["O", 0.9519, 0.9677, 0.6228], ["Al", 0.1312, 0.6307, 0.9452], ["N", 0.9959, 0.0, 0.72], ["O", 0.5263, 0.4667, 0.6254], ["N", 0.2721, 0.6873, 0.7103], ["N", 0.78, 0.8991, 0.8249], ["N", 0.8545, 0.7364, 0.9605], ["N", 0.8599, 0.6876, 0.6297], ["O", 0.8749, 0.229, 0.6211], ["Si", 0.8621, 0.3548, 0.6328], ["O", 0.7484, 0.1581, 0.8643], ["N", 0.5652, 0.8613, 0.6695], ["N", 0.8447, 0.3667, 0.6675], ["N", 0.079, 0.4834, 0.9183], ["N", 0.0997, 0.1556, 0.6725], ["Si", 0.7638, 0.7003, 0.7374], ["N", 0.2068, 0.8919, 0.8586], ["O", 0.5611, 0.3962, 0.7996], ["O", 0.1322, 0.8429, 0.717], ["Si", 0.1881, 0.1856, 0.9501], ["Al", 0.4915, 0.2267, 0.8088], ["N", 0.1789, 0.0117, 0.761], ["O", 0.1219, 0.8033, 0.9594], ["Si", 0.4168, 0.856, 0.9062], ["Si", 0.9764, 0.4774, 0.8919], ["O", 0.6727, 0.7952, 0.6241], ["Si", 0.3802, 0.4143, 0.7432], ["O", 0.0472, 0.0002, 0.8152], ["O", 0.6814, 0.5948, 0.7628], ["Si", 0.8779, 0.2632, 0.8433], ["Si", 0.162, 0.0935, 0.7909], ["O", 0.7683, 0.0098, 0.9138], ["N", 0.591, 0.9975, 0.8246], ["Si", 0.5161, 0.4648, 0.6592], ["Al", 0.2506, 0.467, 0.6462], ["O", 0.3818, 0.788, 0.8461], ["Si", 0.1286, 0.5088, 0.8361], ["N", 0.0049, 0.455, 0.717]]}, "structure_after_r2scan": {"lattice_angstrom": [[9.567, 5.524, 0.0], [-9.567, 5.524, 0.0], [0.0, 0.0, 47.819]], "sites_fractional": [["Ga", 0.0025, 0.5027, 0.5821], ["Ga", 0.1628, 0.8303, 0.5856], ["Ga", 0.9962, 0.9946, 0.5855], ["Ga", 0.1654, 0.3284, 0.5854], ["Ga", 0.3378, 0.6613, 0.5898], ["Ga", 0.3224, 0.1561, 0.5897], ["Ga", 0.4971, 0.4926, 0.5885], ["Ga", 0.6658, 0.8297, 0.5842], ["Ga", 0.4938, 0.9959, 0.5899], ["Ga", 0.6589, 0.3255, 0.5861], ["Ga", 0.8317, 0.6642, 0.5887], ["Ga", 0.8365, 0.1694, 0.5848], ["N", 0.1731, 0.6663, 0.5735], ["N", 0.3309, 0.9973, 0.5735], ["N", 0.1624, 0.1592, 0.5727], ["N", 0.3359, 0.4978, 0.5732], ["N", 0.4985, 0.8316, 0.5747], ["N", 0.4925, 0.3233, 0.5746], ["N", 0.665, 0.6604, 0.5737], ["N", 0.8302, 0.9998, 0.5727], ["N", 0.6624, 0.161, 0.574], ["N", 0.8274, 0.4957, 0.5737], ["N", 0.9949, 0.8272, 0.5722], ["N", 0.0025, 0.3359, 0.5713], ["Ga", 0.1696, 0.6678, 0.5324], ["Ga", 0.3336, 0.0008, 0.5331], ["Ga", 0.1669, 0.1655, 0.5324], ["Ga", 0.3344, 0.5005, 0.5329], ["Ga", 0.4988, 0.8333, 0.5333], ["Ga", 0.4978, 0.3315, 0.5332], ["Ga", 0.6665, 0.6647, 0.5328], ["Ga", 0.8333, 0.0002, 0.532], ["Ga", 0.6651, 0.165, 0.5329], ["Ga", 0.8314, 0.5, 0.5324], ["Ga", 0.9992, 0.8324, 0.5322], ["Ga", 0.0011, 0.3334, 0.5313], ["N", 0.0, 0.5, 0.519], ["N", 0.1667, 0.8333, 0.519], ["N", 0.0, 0.0, 0.519], ["N", 0.1667, 0.3333, 0.519], ["N", 0.3333, 0.6667, 0.519], ["N", 0.3333, 0.1667, 0.519], ["N", 0.5, 0.5, 0.519], ["N", 0.6667, 0.8333, 0.519], ["N", 0.5, 0.0, 0.519], ["N", 0.6667, 0.3333, 0.519], ["N", 0.8333, 0.6667, 0.519], ["N", 0.8333, 0.1667, 0.519], ["Ga", 0.0, 0.5, 0.4781], ["Ga", 0.1667, 0.8333, 0.4781], ["Ga", 0.0, 0.0, 0.4781], ["Ga", 0.1667, 0.3333, 0.4781], ["Ga", 0.3333, 0.6667, 0.4781], ["Ga", 0.3333, 0.1667, 0.4781], ["Ga", 0.5, 0.5, 0.4781], ["Ga", 0.6667, 0.8333, 0.4781], ["Ga", 0.5, 0.0, 0.4781], ["Ga", 0.6667, 0.3333, 0.4781], ["Ga", 0.8333, 0.6667, 0.4781], ["Ga", 0.8333, 0.1667, 0.4781], ["N", 0.1667, 0.6667, 0.4647], ["N", 0.3333, 1.0, 0.4647], ["N", 0.1667, 0.1667, 0.4647], ["N", 0.3333, 0.5, 0.4647], ["N", 0.5, 0.8333, 0.4647], ["N", 0.5, 0.3333, 0.4647], ["N", 0.6667, 0.6667, 0.4647], ["N", 0.8333, 1.0, 0.4647], ["N", 0.6667, 0.1667, 0.4647], ["N", 0.8333, 0.5, 0.4647], ["N", 0.0, 0.8333, 0.4647], ["N", 1.0, 0.3333, 0.4647], ["Ga", 0.1667, 0.6667, 0.4238], ["Ga", 0.3333, 1.0, 0.4238], ["Ga", 0.1667, 0.1667, 0.4238], ["Ga", 0.3333, 0.5, 0.4238], ["Ga", 0.5, 0.8333, 0.4238], ["Ga", 0.5, 0.3333, 0.4238], ["Ga", 0.6667, 0.6667, 0.4238], ["Ga", 0.8333, 1.0, 0.4238], ["Ga", 0.6667, 0.1667, 0.4238], ["Ga", 0.8333, 0.5, 0.4238], ["Ga", 0.0, 0.8333, 0.4238], ["Ga", 1.0, 0.3333, 0.4238], ["N", 0.0, 0.5, 0.4104], ["N", 0.1667, 0.8333, 0.4104], ["N", 0.0, 0.0, 0.4104], ["N", 0.1667, 0.3333, 0.4104], ["N", 0.3333, 0.6667, 0.4104], ["N", 0.3333, 0.1667, 0.4104], ["N", 0.5, 0.5, 0.4104], ["N", 0.6667, 0.8333, 0.4104], ["N", 0.5, 0.0, 0.4104], ["N", 0.6667, 0.3333, 0.4104], ["N", 0.8333, 0.6667, 0.4104], ["N", 0.8333, 0.1667, 0.4104], ["Ga", 0.0, 0.5, 0.3695], ["Ga", 0.1667, 0.8333, 0.3695], ["Ga", 0.0, 0.0, 0.3695], ["Ga", 0.1667, 0.3333, 0.3695], ["Ga", 0.3333, 0.6667, 0.3695], ["Ga", 0.3333, 0.1667, 0.3695], ["Ga", 0.5, 0.5, 0.3695], ["Ga", 0.6667, 0.8333, 0.3695], ["Ga", 0.5, 0.0, 0.3695], ["Ga", 0.6667, 0.3333, 0.3695], ["Ga", 0.8333, 0.6667, 0.3695], ["Ga", 0.8333, 0.1667, 0.3695], ["N", 0.1667, 0.6667, 0.3561], ["N", 0.3333, 1.0, 0.3561], ["N", 0.1667, 0.1667, 0.3561], ["N", 0.3333, 0.5, 0.3561], ["N", 0.5, 0.8333, 0.3561], ["N", 0.5, 0.3333, 0.3561], ["N", 0.6667, 0.6667, 0.3561], ["N", 0.8333, 1.0, 0.3561], ["N", 0.6667, 0.1667, 0.3561], ["N", 0.8333, 0.5, 0.3561], ["N", 0.0, 0.8333, 0.3561], ["N", 1.0, 0.3333, 0.3561], ["H", 0.3333, 1.0, 0.3348], ["H", 0.1667, 0.1667, 0.3348], ["H", 0.3333, 0.5, 0.3348], ["H", 0.5, 0.8333, 0.3348], ["H", 0.6667, 0.6667, 0.3348], ["H", 0.6667, 0.1667, 0.3348], ["H", 0.8333, 0.5, 0.3348], ["H", 0.0, 0.8333, 0.3348], ["H", 1.0, 0.3333, 0.3348], ["Ga", 0.997, 0.5044, 0.0021], ["Ga", 0.1644, 0.8299, 0.9994], ["Ga", 0.0086, 0.004, 0.0019], ["Ga", 0.1756, 0.3413, 0.0001], ["Ga", 0.3277, 0.665, 0.9981], ["Ga", 0.335, 0.1715, 0.9997], ["Ga", 0.5082, 0.5029, 0.9978], ["Ga", 0.6783, 0.844, 0.9994], ["Ga", 0.5069, 0.0068, 0.0046], ["Ga", 0.6668, 0.3335, 0.0009], ["Ga", 0.8386, 0.6757, 0.9989], ["Ga", 0.8479, 0.18, 0.9967], ["N", 0.1658, 0.6695, 0.0144], ["N", 0.3344, 0.9999, 0.0117], ["N", 0.1717, 0.1712, 0.0149], ["N", 0.3439, 0.5085, 0.0126], ["N", 0.5032, 0.8353, 0.0109], ["N", 0.5007, 0.3343, 0.0143], ["N", 0.6706, 0.6749, 0.0126], ["N", 0.8418, 0.0104, 0.0126], ["N", 0.6771, 0.1684, 0.0139], ["N", 0.83, 0.5051, 0.014], ["N", 0.0052, 0.8365, 0.0145], ["N", 0.0066, 0.3414, 0.0136], ["Ga", 0.1665, 0.667, 0.0545], ["Ga", 0.3317, 0.0, 0.0542], ["Ga", 0.1676, 0.1677, 0.0547], ["Ga", 0.3354, 0.501, 0.0534], ["Ga", 0.5002, 0.8316, 0.0538], ["Ga", 0.4998, 0.334, 0.0543], ["Ga", 0.6668, 0.6669, 0.0535], ["Ga", 0.8348, 0.0024, 0.0538], ["Ga", 0.6701, 0.1684, 0.0547], ["Ga", 0.8327, 0.5013, 0.0544], ["Ga", 0.0002, 0.833, 0.0546], ["Ga", 0.0009, 0.3339, 0.0541], ["N", 0.0, 0.5, 0.0677], ["N", 0.1667, 0.8333, 0.0677], ["N", 0.0, 0.0, 0.0677], ["N", 0.1667, 0.3333, 0.0677], ["N", 0.3333, 0.6667, 0.0677], ["N", 0.3333, 0.1667, 0.0677], ["N", 0.5, 0.5, 0.0677], ["N", 0.6667, 0.8333, 0.0677], ["N", 0.5, 0.0, 0.0677], ["N", 0.6667, 0.3333, 0.0677], ["N", 0.8333, 0.6667, 0.0677], ["N", 0.8333, 0.1667, 0.0677], ["Ga", 0.0, 0.5, 0.1086], ["Ga", 0.1667, 0.8333, 0.1086], ["Ga", 0.0, 0.0, 0.1086], ["Ga", 0.1667, 0.3333, 0.1086], ["Ga", 0.3333, 0.6667, 0.1086], ["Ga", 0.3333, 0.1667, 0.1086], ["Ga", 0.5, 0.5, 0.1086], ["Ga", 0.6667, 0.8333, 0.1086], ["Ga", 0.5, 0.0, 0.1086], ["Ga", 0.6667, 0.3333, 0.1086], ["Ga", 0.8333, 0.6667, 0.1086], ["Ga", 0.8333, 0.1667, 0.1086], ["N", 0.1667, 0.6667, 0.122], ["N", 0.3333, 1.0, 0.122], ["N", 0.1667, 0.1667, 0.122], ["N", 0.3333, 0.5, 0.122], ["N", 0.5, 0.8333, 0.122], ["N", 0.5, 0.3333, 0.122], ["N", 0.6667, 0.6667, 0.122], ["N", 0.8333, 1.0, 0.122], ["N", 0.6667, 0.1667, 0.122], ["N", 0.8333, 0.5, 0.122], ["N", 0.0, 0.8333, 0.122], ["N", 1.0, 0.3333, 0.122], ["Ga", 0.1667, 0.6667, 0.1629], ["Ga", 0.3333, 1.0, 0.1629], ["Ga", 0.1667, 0.1667, 0.1629], ["Ga", 0.3333, 0.5, 0.1629], ["Ga", 0.5, 0.8333, 0.1629], ["Ga", 0.5, 0.3333, 0.1629], ["Ga", 0.6667, 0.6667, 0.1629], ["Ga", 0.8333, 1.0, 0.1629], ["Ga", 0.6667, 0.1667, 0.1629], ["Ga", 0.8333, 0.5, 0.1629], ["Ga", 0.0, 0.8333, 0.1629], ["Ga", 1.0, 0.3333, 0.1629], ["N", 0.0, 0.5, 0.1763], ["N", 0.1667, 0.8333, 0.1763], ["N", 0.0, 0.0, 0.1763], ["N", 0.1667, 0.3333, 0.1763], ["N", 0.3333, 0.6667, 0.1763], ["N", 0.3333, 0.1667, 0.1763], ["N", 0.5, 0.5, 0.1763], ["N", 0.6667, 0.8333, 0.1763], ["N", 0.5, 0.0, 0.1763], ["N", 0.6667, 0.3333, 0.1763], ["N", 0.8333, 0.6667, 0.1763], ["N", 0.8333, 0.1667, 0.1763], ["Ga", 0.0, 0.5, 0.2172], ["Ga", 0.1667, 0.8333, 0.2172], ["Ga", 0.0, 0.0, 0.2172], ["Ga", 0.1667, 0.3333, 0.2172], ["Ga", 0.3333, 0.6667, 0.2172], ["Ga", 0.3333, 0.1667, 0.2172], ["Ga", 0.5, 0.5, 0.2172], ["Ga", 0.6667, 0.8333, 0.2172], ["Ga", 0.5, 0.0, 0.2172], ["Ga", 0.6667, 0.3333, 0.2172], ["Ga", 0.8333, 0.6667, 0.2172], ["Ga", 0.8333, 0.1667, 0.2172], ["N", 0.1667, 0.6667, 0.2306], ["N", 0.3333, 1.0, 0.2306], ["N", 0.1667, 0.1667, 0.2306], ["N", 0.3333, 0.5, 0.2306], ["N", 0.5, 0.8333, 0.2306], ["N", 0.5, 0.3333, 0.2306], ["N", 0.6667, 0.6667, 0.2306], ["N", 0.8333, 1.0, 0.2306], ["N", 0.6667, 0.1667, 0.2306], ["N", 0.8333, 0.5, 0.2306], ["N", 0.0, 0.8333, 0.2306], ["N", 1.0, 0.3333, 0.2306], ["H", 0.3333, 1.0, 0.252], ["H", 0.1667, 0.1667, 0.252], ["H", 0.3333, 0.5, 0.252], ["H", 0.5, 0.8333, 0.252], ["H", 0.6667, 0.6667, 0.252], ["H", 0.6667, 0.1667, 0.252], ["H", 0.8333, 0.5, 0.252], ["H", 0.0, 0.8333, 0.252], ["H", 1.0, 0.3333, 0.252], ["N", 0.8896, 0.3115, 0.7685], ["Si", 0.1993, 0.7844, 0.6956], ["O", 0.0103, 0.6395, 0.8894], ["Al", 0.7056, 0.1244, 0.9008], ["N", 0.6708, 0.7883, 0.7243], ["N", 0.6605, 0.708, 0.9174], ["Si", 0.6481, 0.8498, 0.9295], ["Si", 0.5206, 0.7296, 0.6456], ["O", 0.9588, 0.0106, 0.8689], ["N", 0.2381, 0.3994, 0.7212], ["O", 0.6205, 0.479, 0.8807], ["N", 0.5236, 0.9979, 0.8884], ["N", 0.9542, 0.1843, 0.8288], ["Si", 0.6674, 0.4006, 0.9034], ["N", 0.5952, 0.3887, 0.6751], ["N", 0.4503, 0.9842, 0.6282], ["N", 0.1499, 0.8194, 0.625], ["O", 0.6059, 0.6421, 0.811], ["O", 0.6941, 0.3209, 0.627], ["Si", 0.6614, 0.2947, 0.6631], ["Si", 0.3901, 0.661, 0.8632], ["O", 0.2569, 0.5178, 0.8528], ["O", 0.4211, 0.5158, 0.7708], ["N", 0.0558, 0.8979, 0.9104], ["Si", 0.9717, 0.0108, 0.6877], ["O", 0.2822, 0.1794, 0.7095], ["O", 0.12, 0.6485, 0.8305], ["O", 0.4218, 0.0906, 0.7329], ["N", 0.035, 0.0118, 0.9617], ["N", 0.3668, 0.6394, 0.629], ["Si", 0.6512, 0.6407, 0.8836], ["O", 0.4991, 0.4569, 0.721], ["Si", 0.3052, 0.1328, 0.7402], ["Al", 0.642, 0.4402, 0.7121], ["N", 0.6451, 0.2882, 0.9629], ["N", 0.2775, 0.1157, 0.63], ["Si", 0.5611, 0.5297, 0.7866], ["O", 0.7272, 0.8976, 0.9601], ["O", 0.596, 0.1342, 0.6726], ["N", 0.3389, 0.1896, 0.9595], ["O", 0.7844, 0.076, 0.7862], ["O", 0.2499, 0.816, 0.9125], ["N", 0.047, 0.6622, 0.6735], ["Si", 0.9385, 0.0272, 0.8355], ["N", 0.5598, 0.4878, 0.9602], ["N", 0.5669, 0.1372, 0.7805], ["Si", 0.1249, 0.8101, 0.8907], ["Si", 0.7492, 0.2052, 0.7887], ["Al", 0.8951, 0.0587, 0.9435], ["O", 0.7836, 0.7154, 0.8611], ["Al", 0.8206, 0.347, 0.9472], ["N", 0.5412, 0.857, 0.7806], ["Si", 0.2477, 0.8027, 0.8351], ["O", 0.6244, 0.0365, 0.7321], ["N", 0.4862, 0.1562, 0.8447], ["Si", 0.9902, 0.493, 0.6827], ["O", 0.3141, 0.8912, 0.8053], ["Al", 0.2968, 0.0818, 0.8509], ["O", 0.2269, 0.1365, 0.8769], ["Si", 0.0795, 0.0559, 0.8929], ["Si", 0.2313, 0.2784, 0.6953], ["O", 0.9112, 0.7911, 0.7532], ["O", 0.9784, 0.5207, 0.6231], ["Si", 0.0074, 0.6872, 0.64], ["N", 0.3311, 0.3695, 0.6662], ["N", 0.8807, 0.2137, 0.955], ["Si", 0.6832, 0.7323, 0.8379], ["Si", 0.832, 0.831, 0.6377], ["N", 0.5658, 0.6385, 0.669], ["Si", 0.6771, 0.9399, 0.8053], ["Si", 0.0116, 0.854, 0.9465], ["O", 0.1322, 0.4688, 0.6753], ["O", 0.9634, 0.5043, 0.9638], ["O", 0.5184, 0.29, 0.9168], ["N", 0.0716, 0.1615, 0.9193], ["Al", 0.0704, 0.3289, 0.9356], ["N", 0.1735, 0.3195, 0.6233], ["Si", 0.4762, 0.9548, 0.796], ["Si", 0.4917, 0.9698, 0.6628], ["O", 0.1103, 0.4411, 0.8063], ["N", 0.6974, 0.3182, 0.7305], ["O", 0.3641, 0.276, 0.7578], ["Si", 0.2891, 0.9634, 0.6396], ["Si", 0.6592, 0.7922, 0.6884], ["O", 0.7616, 0.5328, 0.924], ["Si", 0.5107, 0.3111, 0.9506], ["N", 0.7866, 0.3358, 0.9052], ["O", 0.2973, 0.1423, 0.8122], ["Si", 0.2108, 0.2165, 0.6432], ["N", 0.8276, 0.8786, 0.6719], ["Si", 0.5623, 0.065, 0.8545], ["O", 0.7801, 0.2836, 0.8187], ["Si", 0.5801, 0.1486, 0.7419], ["Si", 0.8661, 0.3678, 0.7387], ["Si", 0.1862, 0.5197, 0.7118], ["O", 0.5072, 0.8592, 0.9336], ["O", 0.2732, 0.6548, 0.9625], ["N", 0.5492, 0.6767, 0.862], ["N", 0.3185, 0.9172, 0.6734], ["Si", 0.7034, 0.6165, 0.9428], ["O", 0.3756, 0.6954, 0.8953], ["Si", 0.0476, 0.9098, 0.737], ["Al", 0.5995, 0.8787, 0.7443], ["N", 0.9795, 0.4117, 0.8595], ["Al", 0.021, 0.275, 0.7931], ["O", 0.1212, 0.2093, 0.7811], ["N", 0.1816, 0.3218, 0.9621], ["O", 0.7777, 0.6128, 0.713], ["O", 0.95, 0.9707, 0.6227], ["Al", 0.1266, 0.6244, 0.9447], ["N", 0.9925, 0.0055, 0.7204], ["O", 0.5231, 0.468, 0.6255], ["N", 0.266, 0.6915, 0.7114], ["N", 0.7724, 0.8958, 0.8255], ["N", 0.8501, 0.7301, 0.9603], ["N", 0.8577, 0.6913, 0.6298], ["O", 0.8717, 0.2309, 0.6214], ["Si", 0.8606, 0.3575, 0.6331], ["O", 0.7413, 0.1535, 0.8643], ["N", 0.5621, 0.8631, 0.6699], ["N", 0.8428, 0.369, 0.6677], ["N", 0.0736, 0.4763, 0.9183], ["N", 0.0982, 0.158, 0.6725], ["Si", 0.7605, 0.7021, 0.7377], ["N", 0.2039, 0.8877, 0.8592], ["O", 0.5564, 0.3952, 0.7998], ["O", 0.1284, 0.8496, 0.717], ["Si", 0.1819, 0.179, 0.9501], ["Al", 0.4875, 0.2263, 0.8095], ["N", 0.175, 0.0134, 0.7613], ["O", 0.1169, 0.7978, 0.9597], ["Si", 0.411, 0.8489, 0.9062], ["Si", 0.9709, 0.472, 0.8922], ["O", 0.6708, 0.8003, 0.6241], ["Si", 0.3773, 0.4177, 0.7431], ["O", 0.0408, 0.9975, 0.8153], ["O", 0.6789, 0.5951, 0.763], ["Si", 0.8706, 0.259, 0.8433], ["Si", 0.1571, 0.0927, 0.7914], ["O", 0.7627, 0.0033, 0.914], ["N", 0.5827, 0.9931, 0.8247], ["Si", 0.5145, 0.4677, 0.6593], ["Al", 0.2489, 0.4702, 0.6467], ["O", 0.3752, 0.7796, 0.8459], ["Si", 0.1203, 0.5036, 0.8364], ["N", 0.0008, 0.457, 0.7174]]}, "definitions": "The barrier for holes is the channel's valence edge less the insulator's, and that for electrons is the insulator's conduction edge less the channel's. By our own rule, the glass's valence edge passes over one filled level for every 20 anions, which in oxides usually puts it 0.2 to 0.7 eV under the highest, and with nitrogen can put it further. Its conduction edge passes over up to as many empty levels that are spread over fewer than ten atoms.", "run_times": ["r²SCAN and HSE06 on the channel's crystal (4 atoms): 11 s on 16 vCPUs (Intel Xeon).", "melt, quench and vibrations of the glass with PET-MAD, 6 runs (126 atoms): 1,090 to 1,171 s each on 4 vCPUs (Intel Xeon).", "r²SCAN relaxation of the glass in the DFT code, 5 runs (126 atoms): 115 to 308 s each on 16 vCPUs (AMD EPYC, Intel Xeon).", "levels of the glass in the DFT code, once with HSE06 and twice with dielectric-dependent PBE0, 5 runs (126 atoms): 149 to 231 s each on 16 vCPUs (AMD EPYC).", "r²SCAN relaxation of the glass in the DFT code, with no result: 765 s on 16 vCPUs (Intel Xeon).", "melt and quench of the insulator on the channel with PET-MAD, 10 runs (314 atoms): 1,015 to 2,697 s each on 16 vCPUs (AMD EPYC, Intel Xeon).", "r²SCAN relaxation of the stack in the DFT code, 10 runs (404 atoms): 300 to 1,037 s each on 16 vCPUs (AMD EPYC, Intel Xeon)."]}